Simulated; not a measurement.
{"formula": "La3Ni2Rh7", "space_group": "R-3m", "property": "relaxed structure and formation energy", "method": {"name": "r²SCAN", "program": "dft", "known_error": "On alloys and other crystals with few anions or none in our tests, it missed measured formation enthalpies by 0.05 eV per atom and volumes by 1.5% on average. Its competing phases and elements may have used any of our builds. Put on one zero, their energies agreed within 0.13 meV per atom in nine of ten, but about one magnetic run in fifty ended in another state."}, "notes": ["A learned potential took the relaxation's first steps, and DFT finished it. No distortion of lower symmetry was looked for, except any that an order of spins or orbitals brings, so the crystal may be unstable against one.", "The hull is built from a list of measured and predicted phases of these elements, in the same method. Most of those were relaxed by a learned potential and then loosely by DFT, which in a few left the potential's cell as it was.", "In our tests the cohesive energies of 22 transition metals missed by 0.4 eV per atom on average, and a compound carries its elements' errors in proportion.", "The states at the Fermi level are averaged over about 0.1 eV.", "A label such as La1 counts that element's sites, in the structure's order.", "The formation energy is relative to double hcp La, ferromagnetic fcc Ni and fcc Rh.", "Our list of phases has no other structure of this formula, so none was compared."], "structure": {"cell": {"a": 5.313, "c": 25.635}, "sites": [["La", "3a", 0, 0, 0], ["La", "6c", 0, 0, 0.1387], ["Ni", "6c", 0, 0, 0.3331], ["Rh", "3b", 0, 0, 0.5], ["Rh", "18h", 0.1663, 0.8337, 0.2553]], "relaxed_in": "r²SCAN", "before_relaxation": {"source": "a calculated one from the Open Quantum Materials Database", "space_group": "R-3m", "cell": {"a": 5.351, "c": 25.806}, "sites": [["La", "3a", 0, 0, 0], ["La", "6c", 0, 0, 0.139], ["Ni", "6c", 0, 0, 0.3331], ["Rh", "3b", 0, 0, 0.5], ["Rh", "18h", 0.1661, 0.8339, 0.2547]]}}, "values": {"formation_energy_eV_per_atom": -0.544, "energy_above_hull_meV_per_atom": 5, "cohesive_energy_eV_per_atom": 5.48, "band_gap_eV": 0.0, "states_at_fermi_level_per_eV_per_atom": 0.79, "unenhanced_sommerfeld_coefficient_mJ_per_K2_per_mol_of_atoms": 1.86, "density_g_per_cm3": 9.97, "volume_Å3_per_atom": 17.41, "magnetic_order": "none", "dimensions_of_bonding": 3, "is_polar": false, "nearest_neighbours_Å": {"Ni–Rh": 2.51, "Rh–Rh": 2.65, "La–Ni": 3.07, "La–Rh": 3.08}, "neighbours": {"La1": "6 Ni at 3.07 Å, 12 Rh at 3.32 Å and 2 La at 3.56 Å", "La2": "12 Rh (6 at 3.08, 3 at 3.15 and 3 at 3.36 Å) and 4 La (3 at 3.39 and 1 at 3.56 Å)", "Ni": "6 Rh (3 at 2.51 and 3 at 2.53 Å), 3 La at 3.07 Å and 3 Ni at 3.07 Å", "Rh1": "6 Rh at 2.74 Å and 6 La at 3.15 Å [icosahedron]", "Rh2": "2 Ni at 2.51 and 2.53 Å, 5 Rh (2 at 2.65, 2 at 2.66 and 1 at 2.74 Å) and 5 La (2 at 3.08, 2 at 3.32 and 1 at 3.36 Å) [icosahedron]"}, "lowest_mixture_of_other_formulas": [{"formula": "LaRh2", "space_group": "Fd-3m", "share_of_atoms": 0.5, "formation_energy_eV_per_atom": -0.731, "structure_is_from": "the Materials Project"}, {"formula": "LaRh3", "space_group": "P6_3/mmc", "share_of_atoms": 0.333, "formation_energy_eV_per_atom": -0.553, "structure_is_from": "the Materials Project"}, {"formula": "Ni", "share_of_atoms": 0.167}], "energy_above_that_mixture_meV_per_atom": 5}, "notes_on_the_results": {"notes": ["The relaxed crystal is itself among the listed phases, one from OQMD.", "No lower state came from starting with parallel or opposed spins."]}, "run_times": {"relaxation_and_ground_state": ["The learned potential PET-OMat, first guess at the structure, which DFT may not use (12 atoms): 7 s on 4 vCPUs (AMD EPYC).", "r²SCAN single point, 7 runs (12 atoms): from 15 s (49 k-points, spin-polarised) to 59 s (256 k-points, spin-polarised, light settings) on 4 vCPUs (AMD EPYC), summing to 3.6 min.", "r²SCAN single point, 3 runs (24 atoms, 128 k-points, spin-polarised, light settings): 24 to 68 s each on 16 vCPUs (AMD EPYC), summing to 2.6 min.", "r²SCAN relaxation, 2 runs (12 atoms): 10 s (196 k-points, 5 steps) and 12 s (500 k-points, 4 steps) on 16 vCPUs (AMD EPYC).", "r²SCAN single point with band energies (12 atoms, 256 k-points, bands at 150 k-points): 14 s on 16 vCPUs (AMD EPYC).", "Together these used 66 vCPU-minutes."]}}